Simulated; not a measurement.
{"formula": "SrPtZn", "space_group": "P4/nmm", "property": "relaxed structure and formation energy", "method": {"name": "r²SCAN", "program": "our DFT code", "known_error": "On alloys and other crystals with few anions or none in our tests, it missed measured formation enthalpies by 0.05 eV per atom and volumes by 1.5% on average. Its competing phases and elements may have used any of our builds. Put on one zero, their energies agreed within 0.13 meV per atom in nine of ten, but about one magnetic run in fifty ended in another state."}, "notes": ["A learned potential took the relaxation's first steps, and DFT finished it. No distortion of lower symmetry was looked for, except any that an order of spins or orbitals brings, so the crystal may be unstable against one.", "The values with spin–orbit coupling rest on a further run, with no atom moved. All the others leave it out. In our tests on six compounds, our DFT code and VASP differed by 0.01 eV per atom on average in the coupling's effect on the formation energy.", "The hull is built from a list of measured and predicted phases of these elements, in the same method. Most of those were relaxed by a learned potential and then loosely by DFT, which in a few left the potential's cell as it was.", "In our tests the cohesive energies of 22 transition metals missed by 0.4 eV per atom on average, and a compound carries its elements' errors in proportion.", "The states at the Fermi level are averaged over about 0.1 eV.", "The formation energy is relative to fcc Sr (ferromagnetic in r²SCAN, unlike the real metal; the moments lower that metal by about 8 meV per Sr atom), fcc Pt and hcp Zn."], "structure": {"origin_choice": 2, "cell": {"a": 4.365, "c": 7.19}, "sites": [["Sr", "2c", 0.25, 0.25, 0.3364], ["Pt", "2c", 0.25, 0.25, 0.8036], ["Zn", "2a", 0.75, 0.25, 0]], "relaxed_in": "r²SCAN", "before_relaxation": {"source": "a calculated one from the Alexandria database", "space_group": "P4/nmm", "origin_choice": 2, "cell": {"a": 4.383, "c": 7.275}, "sites": [["Sr", "2c", 0.25, 0.25, 0.3375], ["Pt", "2c", 0.25, 0.25, 0.7974], ["Zn", "2a", 0.75, 0.25, 0]]}}, "values": {"formation_energy_eV_per_atom": -0.753, "energy_above_hull_meV_per_atom": 26, "cohesive_energy_eV_per_atom": 3.74, "band_gap_eV": 0.0, "states_at_fermi_level_per_eV_per_atom": 0.23, "unenhanced_sommerfeld_coefficient_mJ_per_K2_per_mol_of_atoms": 0.55, "density_g_per_cm3": 8.44, "volume_Å3_per_atom": 22.83, "magnetic_order": "none", "formation_energy_with_spin_orbit_eV_per_atom": -0.72, "band_gap_with_spin_orbit_eV": 0.0, "states_at_fermi_level_with_spin_orbit_per_eV_per_atom": 0.24, "dimensions_of_bonding": 3, "is_polar": false, "nearest_neighbours_Å": {"Pt–Zn": 2.6, "Sr–Pt": 3.25}, "neighbours": {"Sr": "5 Pt (4 at 3.25 and 1 at 3.36 Å), 4 Zn at 3.26 Å and 4 Sr at 3.88 Å [1 more Pt at 3.83 Å]", "Pt": "4 Zn at 2.60 Å and 5 Sr (4 at 3.25 and 1 at 3.36 Å)", "Zn": "4 Pt at 2.60 Å, 4 Zn at 3.09 Å and 4 Sr at 3.26 Å [distorted cuboctahedron]"}, "lowest_mixture_of_other_formulas": [{"formula": "Sr2Pt2Zn", "space_group": "Immm", "share_of_atoms": 0.556, "formation_energy_eV_per_atom": -0.839, "structure_is_by_analogy": true}, {"formula": "SrPtZn2", "space_group": "Pnma", "share_of_atoms": 0.444, "formation_energy_eV_per_atom": -0.632, "structure_is_by_analogy": true}], "energy_above_that_mixture_meV_per_atom": -6}, "notes_on_the_results": {"notes": ["The crystal lies 26 meV per atom above another structure of this formula, one from Alexandria in space group P6_3/mmc. That structure has a formation energy of −0.778 eV per atom and 23.6 Å³ per atom, and is listed with 6 atoms in its primitive cell. On its own mesh of k-points, that structure's gap is zero in r²SCAN.", "No lower state came from starting with parallel spins."]}, "run_times": {"relaxation_and_ground_state": ["The learned potential PET-MAD, first guess at the structure, which DFT may not use (6 atoms): 8 s on 4 vCPUs (AMD EPYC).", "Our DFT code, r²SCAN single point, 5 runs (6 atoms): from 7 s (256 k-points, light settings) to 24 s (640 k-points) on 4 vCPUs (Intel Xeon), summing to 69 s.", "Our DFT code, r²SCAN relaxation (6 atoms, 294 k-points, 5 steps): 15 s on 4 vCPUs (Intel Xeon).", "Our DFT code, r²SCAN single point with band energies (6 atoms, 384 k-points, bands at 165 k-points): 30 s on 4 vCPUs (Intel Xeon).", "Our DFT code, r²SCAN single point with density of states (6 atoms, 128 k-points, 1,024-point k-mesh for the density of states): 25 s on 4 vCPUs (Intel Xeon).", "Our DFT code, r²SCAN+SOC single point with density of states (6 atoms, 128 k-points, 1,024-point k-mesh for the density of states): 16 s on 16 vCPUs (Intel Xeon).", "Together these used 14 vCPU-minutes."]}}